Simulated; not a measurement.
{"material": "amorphous SiO₂/largely crystalline HfO₂ with an oxide layer of 50% Ge and 50% Lu", "family": "dipole layers between amorphous silica and largely crystalline hafnia", "design": {"dopant": "Ge", "codopant": "Lu", "share": 50}, "added_cations_1e14_per_cm2": {"Ge": 3.63, "Lu": 3.63}, "method": "Learned potentials made this structure. NEP89 quenched the two films, and PET-MAD relaxed them, and then, with every mass set to 25 u, melted the middle of the stack at 5000 K, held it at 3200 K for 4.5 ps, cooled it to 1400 K in 9 ps and then to 100 K, and relaxed it. r²SCAN at 500 eV (PAW, Γ point, dipole correction) then relaxed it for up to 12 steps, towards 0.12 eV/Å. Atoms tagged 0 stayed where the potentials put them, and those tagged 2 moved as one body. The undoped stacks' and crystalline oxides' values were calculated beforehand in the DFT code, with the same PAW files. A threshold shift is the vacuum step of a blank, which is the same stack with a layer of HfO₂, less this stack's.", "check_against_measurements": "This method missed its check: for six elements, differences between mean shifts were 0.32 V off, where 0.25 was allowed and predicting no change gives 0.44. That supports a large change's direction, and not its size. The other quantities are unchecked. No measured shift was compared for Ge. No measured shift was compared for Lu.", "limits": "There is no silicon channel, gate metal or fixed charge, and the layer was put at the interface by hand. The potentials have no explicit long-range electrostatics. PET-MAD's energies favour large dipoles more than r²SCAN's do, so it probably exaggerates differences between layers. The slab's free faces can set its gap. The melt's height is fixed by an assumed volume for each oxide, which the added thickness mostly repeats.", "note": "This is one small glass. Its step scatters from glass to glass by 0.6 to 1.2 V, depending on the layer, so only the mean of many is a prediction. A state's shares are as the DFT code divides it among the atoms, and another division would give other shares.", "zero_of_the_shifts": "The blank only adds HfO₂ to HfO₂, which should shift nothing, yet its vacuum step lies 0.26 ± 0.05 V from that of the stack with no layer, for an unknown cause. So the zero of these shifts is unsure by about that much, and those from the blank were mostly more negative than the measured ones. This layer's mean shift is negative from the blank and positive from the stack with no layer, so the calculation doesn't show which way it moves a threshold.", "threshold_shift_of_all_cells_V": {"mean": -0.124, "standard_error": 0.075, "cells": 124, "mean_from_the_stack_with_no_layer": 0.142}, "r2SCAN": {"vacuum_step_hafnia_less_silica_eV": -0.551, "slab_gap_eV": 3.9, "highest_filled_state_shares": {"O": 0.94, "Si": 0.0, "Hf": 0.03, "Ge": 0.01, "Lu": 0.02}, "lowest_empty_state_shares": {"O": 0.66, "Si": 0.11, "Hf": 0.04, "Ge": 0.13, "Lu": 0.06}, "threshold_shift_V": -1.145, "largest_force_left_eV_per_angstrom": 0.085, "dopants": {"Ge": {"effective_coordination_number": 3.95, "oxygen_bond_angstrom": 1.747, "share_of_its_oxygens_on_Si": 0.2, "share_of_its_oxygens_on_Hf": 0.47}, "Lu": {"effective_coordination_number": 4.88, "oxygen_bond_angstrom": 2.196, "share_of_its_oxygens_on_Si": 0.44, "share_of_its_oxygens_on_Hf": 0.38}}, "Si_O_Si_bridges": 43, "oxygens_on_one_Si": 10, "O_O_bonds": 0}, "structure_from_the_learned_potentials": {"cell_angstrom": [10.5, 10.5, 29.0], "elements": "O O O O O Si Si O O O O O O O Si O O Si O O O Si Si Si Si O O Si O O O Si O Si O O O O O O O Si O O O Si O Si O O Si Si O O Si O Si O O Si Si O O O Si O Si O O Si O Si O O O O Hf Hf O Hf Hf O O O O O O O O Hf O O Hf Hf O Hf O Hf Hf O O O Hf O Hf Hf O Hf O Hf O O O O Hf O Hf Hf O Hf O Hf O Hf O O O O O O O O O O O O O O O Hf Hf Hf O O O O O O O O Ge Ge O Lu Ge O Lu Ge Lu O O O O O O Lu", "tags": "0001000011000001111000010111010011111001001001101011111011010011100111102112122122111112222121222111112112221121221212221112111222121122212121121111111111111111111111", "positions_angstrom": [[8.595, 2.858, 5.177], [7.49, 2.323, 7.487], [4.572, 2.184, 7.771], [3.708, 6.858, 11.65], [8.938, 7.068, 8.428], [7.246, 3.088, 6.078], [4.482, 1.883, 6.182], [7.182, 4.684, 6.36], [4.421, 4.787, 17.782], [5.082, 10.457, 9.289], [0.291, 10.341, 7.841], [3.583, 8.041, 5.725], [9.866, 8.601, 6.135], [5.073, 6.066, 6.289], [10.054, 2.414, 5.779], [6.625, 6.504, 15.946], [10.494, 4.372, 11.611], [4.534, 1.526, 9.235], [2.541, 4.682, 12.259], [5.875, 2.416, 5.498], [7.478, 7.368, 6.327], [3.532, 6.531, 6.329], [8.811, 2.454, 8.409], [3.333, 9.052, 14.738], [6.568, 6.095, 6.864], [9.099, 3.725, 9.364], [1.041, 7.73, 11.57], [1.174, 4.06, 12.754], [2.935, 6.519, 7.85], [3.436, 4.944, 9.859], [10.207, 0.818, 5.441], [3.209, 9.513, 6.313], [1.674, 2.477, 12.985], [10.388, 8.895, 11.606], [2.977, 1.018, 9.539], [4.891, 2.02, 12.938], [8.968, 1.134, 9.331], [2.65, 5.409, 5.515], [6.499, 6.269, 8.485], [5.226, 2.486, 10.296], [4.184, 0.282, 5.937], [2.167, 3.931, 6.056], [0.812, 5.477, 9.415], [8.343, 9.506, 7.954], [10.048, 2.59, 7.389], [7.755, 6.712, 9.519], [0.56, 4.835, 13.991], [9.527, 10.202, 8.851], [5.116, 4.539, 11.847], [0.786, 3.398, 5.353], [3.749, 5.265, 11.417], [2.649, 8.068, 11.82], [9.9, 9.302, 10.132], [3.056, 9.081, 10.623], [9.989, 4.834, 10.129], [2.064, 4.099, 7.691], [3.503, 9.954, 9.356], [0.532, 10.18, 12.329], [1.741, 9.798, 5.717], [6.231, 7.631, 14.842], [8.673, 8.107, 7.159], [3.147, 9.31, 7.915], [8.738, 5.838, 10.546], [4.683, 8.07, 14.785], [7.394, 8.273, 12.156], [3.262, 2.797, 5.652], [2.335, 5.307, 8.761], [7.126, 7.728, 10.626], [6.767, 9.681, 12.438], [5.549, 2.956, 11.815], [9.099, 8.165, 12.375], [0.245, 10.005, 6.251], [3.945, 2.698, 23.756], [5.301, 6.097, 20.035], [4.902, 7.598, 17.929], [1.503, 2.697, 23.817], [8.878, 0.948, 19.65], [2.652, 4.447, 23.391], [9.153, 7.946, 21.802], [8.978, 8.245, 19.746], [0.064, 6.196, 22.292], [9.193, 9.702, 23.753], [4.572, 9.717, 20.072], [2.383, 2.999, 16.635], [3.833, 4.382, 14.937], [10.274, 0.765, 18.002], [2.64, 6.022, 19.813], [9.193, 2.701, 23.755], [6.751, 2.699, 23.81], [2.652, 0.946, 23.39], [6.432, 0.949, 21.992], [5.02, 2.758, 20.251], [7.898, 4.448, 23.384], [1.036, 2.484, 18.146], [1.503, 9.695, 23.816], [0.066, 2.698, 22.287], [9.155, 0.955, 21.799], [1.162, 9.555, 17.558], [9.292, 1.012, 16.104], [10.231, 7.893, 18.005], [9.28, 6.487, 15.465], [9.83, 9.548, 16.201], [2.652, 7.945, 23.393], [7.966, 1.392, 14.48], [8.594, 8.028, 16.506], [5.314, 6.199, 22.282], [6.428, 4.449, 21.993], [7.899, 7.948, 23.385], [5.46, 1.811, 15.531], [6.153, 6.086, 17.95], [3.905, 0.949, 21.805], [8.081, 5.286, 18.389], [6.752, 6.199, 23.808], [3.945, 9.701, 23.762], [3.935, 7.851, 19.583], [3.904, 7.953, 21.806], [1.094, 6.365, 18.6], [7.902, 0.949, 23.382], [1.18, 0.948, 22.001], [0.068, 9.696, 22.286], [10.132, 6.283, 20.168], [9.165, 4.257, 19.713], [6.776, 3.756, 16.91], [5.314, 2.698, 22.284], [2.028, 5.901, 16.89], [7.622, 7.726, 18.209], [0.247, 4.473, 18.375], [1.178, 4.449, 22.005], [1.505, 6.196, 23.823], [3.948, 6.199, 23.759], [10.345, 9.675, 20.145], [6.753, 9.699, 23.81], [3.877, 0.045, 14.479], [2.142, 8.276, 18.752], [9.15, 4.455, 21.8], [3.901, 4.453, 21.803], [9.193, 6.198, 23.764], [7.94, 2.689, 19.631], [1.18, 7.943, 22.004], [3.888, 1.102, 19.566], [5.314, 9.7, 22.287], [3.901, 4.376, 19.746], [7.795, 9.826, 19.84], [6.43, 7.95, 21.994], [9.923, 2.836, 16.602], [8.349, 4.2, 14.125], [0.515, 0.978, 14.886], [9.619, 2.023, 12.447], [5.045, 1.412, 18.078], [7.673, 1.048, 17.314], [3.136, 4.645, 16.476], [6.257, 2.103, 17.066], [7.16, 2.879, 11.971], [6.017, 0.308, 14.094], [0.442, 1.184, 13.206], [10.448, 2.55, 20.072], [3.525, 2.284, 14.716], [8.247, 2.67, 13.299], [9.369, 5.928, 13.439], [2.249, 0.603, 18.347], [2.654, 8.577, 13.332], [2.306, 9.054, 15.983], [6.931, 7.184, 13.354], [7.109, 8.958, 15.286], [2.59, 2.92, 19.415], [8.682, 4.503, 16.374]]}, "structure_after_r2SCAN": {"cell_angstrom": [10.5, 10.5, 29.0], "elements": "O O O O O Si Si O O O O O O O Si O O Si O O O Si Si Si Si O O Si O O O Si O Si O O O O O O O Si O O O Si O Si O O Si Si O O Si O Si O O Si Si O O O Si O Si O O Si O Si O O O O Hf Hf O Hf Hf O O O O O O O O Hf O O Hf Hf O Hf O Hf Hf O O O Hf O Hf Hf O Hf O Hf O O O O Hf O Hf Hf O Hf O Hf O Hf O O O O O O O O O O O O O O O Hf Hf Hf O O O O O O O O Ge Ge O Lu Ge O Lu Ge Lu O O O O O O Lu", "tags": "0001000011000001111000010111010011111001001001101011111011010011100111102112122122111112222121222111112112221121221212221112111222121122212121121111111111111111111111", "positions_angstrom": [[8.595, 2.858, 5.177], [7.49, 2.323, 7.487], [4.572, 2.184, 7.771], [3.649, 6.906, 11.574], [8.938, 7.068, 8.428], [7.246, 3.088, 6.078], [4.482, 1.883, 6.182], [7.182, 4.684, 6.36], [4.358, 4.82, 17.607], [4.987, 10.5, 9.38], [0.291, 10.341, 7.841], [3.583, 8.041, 5.725], [9.866, 8.601, 6.135], [5.073, 6.066, 6.289], [10.054, 2.414, 5.779], [6.563, 6.542, 15.82], [10.483, 4.378, 11.576], [4.44, 1.562, 9.242], [2.519, 4.702, 12.183], [5.875, 2.416, 5.498], [7.478, 7.368, 6.327], [3.532, 6.531, 6.329], [8.811, 2.454, 8.409], [3.248, 9.067, 14.669], [6.568, 6.095, 6.864], [9.076, 3.752, 9.334], [0.943, 7.691, 11.567], [1.175, 4.067, 12.705], [2.935, 6.519, 7.85], [3.455, 4.953, 9.831], [10.207, 0.818, 5.441], [3.209, 9.513, 6.313], [1.642, 2.476, 12.88], [10.326, 8.892, 11.59], [2.87, 1.055, 9.465], [4.854, 2.066, 12.866], [8.978, 1.137, 9.329], [2.65, 5.409, 5.515], [6.499, 6.269, 8.485], [5.081, 2.59, 10.26], [4.184, 0.282, 5.937], [2.167, 3.931, 6.056], [0.81, 5.489, 9.396], [8.343, 9.506, 7.954], [10.048, 2.59, 7.389], [7.751, 6.716, 9.509], [0.564, 4.828, 13.949], [9.527, 10.202, 8.851], [5.116, 4.621, 11.841], [0.786, 3.398, 5.353], [3.74, 5.308, 11.387], [2.549, 8.07, 11.785], [9.872, 9.27, 10.103], [2.889, 9.128, 10.604], [9.983, 4.844, 10.103], [2.064, 4.099, 7.691], [3.412, 9.989, 9.361], [0.491, 10.184, 12.27], [1.741, 9.798, 5.717], [6.137, 7.661, 14.727], [8.673, 8.107, 7.159], [3.147, 9.31, 7.915], [8.742, 5.857, 10.539], [4.583, 8.074, 14.718], [7.329, 8.321, 12.089], [3.262, 2.797, 5.652], [2.335, 5.307, 8.761], [7.11, 7.755, 10.566], [6.74, 9.756, 12.303], [5.498, 3.024, 11.764], [9.024, 8.203, 12.356], [0.245, 10.005, 6.251], [3.864, 2.732, 23.587], [5.228, 6.137, 19.868], [4.802, 7.649, 17.772], [1.422, 2.732, 23.648], [8.792, 0.987, 19.49], [2.572, 4.481, 23.222], [9.072, 7.981, 21.633], [8.902, 8.274, 19.588], [-0.017, 6.23, 22.123], [9.112, 9.736, 23.584], [4.476, 9.752, 19.905], [2.301, 3.063, 16.496], [3.77, 4.397, 14.768], [10.188, 0.803, 17.851], [2.56, 6.043, 19.628], [9.112, 2.735, 23.586], [6.67, 2.733, 23.641], [2.571, 0.981, 23.221], [6.352, 0.983, 21.822], [4.94, 2.792, 20.082], [7.818, 4.482, 23.215], [0.951, 2.526, 17.992], [1.422, 9.729, 23.646], [-0.015, 2.733, 22.117], [9.074, 0.989, 21.63], [1.044, 9.607, 17.461], [9.197, 1.03, 15.969], [10.13, 7.91, 17.843], [9.22, 6.519, 15.332], [9.735, 9.574, 16.051], [2.571, 7.98, 23.223], [7.899, 1.432, 14.341], [8.513, 8.051, 16.364], [5.233, 6.233, 22.113], [6.347, 4.483, 21.824], [7.818, 7.982, 23.215], [5.4, 1.804, 15.424], [6.07, 6.154, 17.827], [3.824, 0.983, 21.636], [7.996, 5.349, 18.255], [6.671, 6.234, 23.639], [3.864, 9.735, 23.593], [3.834, 7.893, 19.421], [3.823, 7.987, 21.636], [1.019, 6.401, 18.428], [7.821, 0.983, 23.213], [1.1, 0.982, 21.832], [-0.013, 9.73, 22.117], [10.066, 6.317, 20.007], [9.086, 4.303, 19.552], [6.736, 3.75, 16.761], [5.234, 2.733, 22.114], [1.977, 5.957, 16.727], [7.524, 7.787, 18.06], [0.132, 4.524, 18.172], [1.098, 4.484, 21.836], [1.424, 6.23, 23.654], [3.867, 6.233, 23.59], [10.283, 9.7, 19.95], [6.672, 9.734, 23.641], [3.807, 0.04, 14.341], [2.035, 8.313, 18.622], [9.069, 4.489, 21.631], [3.82, 4.487, 21.633], [9.112, 6.232, 23.595], [7.87, 2.735, 19.448], [1.1, 7.977, 21.834], [3.795, 1.137, 19.413], [5.233, 9.734, 22.118], [3.832, 4.406, 19.575], [7.732, 9.862, 19.708], [6.349, 7.984, 21.824], [9.831, 2.848, 16.446], [8.326, 4.237, 13.977], [0.452, 1.016, 14.788], [9.571, 2.03, 12.329], [4.95, 1.434, 17.929], [7.591, 1.038, 17.186], [3.074, 4.695, 16.302], [6.197, 2.116, 16.952], [7.112, 2.903, 11.83], [5.96, 0.311, 13.995], [0.387, 1.208, 13.109], [10.373, 2.599, 19.902], [3.475, 2.279, 14.638], [8.195, 2.706, 13.162], [9.408, 5.949, 13.336], [2.152, 0.656, 18.199], [2.537, 8.548, 13.299], [2.224, 9.102, 15.906], [6.785, 7.239, 13.229], [7.017, 8.997, 15.142], [2.504, 2.977, 19.252], [8.623, 4.536, 16.259]]}, "run_times": ["melt and quench of 2 cells with the learned potential PET-MAD, 64 runs (166 atoms): 2,081 to 5,269 s each on 4 vCPUs (AMD EPYC, Intel Xeon).", "r²SCAN relaxation, 128 runs (166 atoms): 111 to 739 s each on 16 vCPUs (AMD EPYC, Intel Xeon).", "HSE06 single point, 4 runs (166 atoms): 415 to 2,049 s each on 16 vCPUs (AMD EPYC, Intel Xeon)."]}